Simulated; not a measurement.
{"material": "amorphous Ta₀.₉Hf₀.₁O₂.₄₅ on Si₃Ge", "family": "amorphous insulators on silicon, germanium and other cubic channels", "design": {"channel": "Si3Ge", "host": "Ta", "guest": "Hf", "share": 0.1, "nitrogen": 0}, "what": "one periodic stack of amorphous Ta₀.₉Hf₀.₁O₂.₄₅ and Si₃Ge(001), with two interfaces", "formula": "Hf3Ta28Ge24O92Si64", "method": "A stack is periodic, with two abrupt interfaces on Si₃Ge(001), and has no native oxide, interlayer, hydrogen or fixed charge. The insulator has just enough extra anions to take the electrons of the faces' cut bonds. The channel is an unstrained, ordered cell of eight atoms, and not a random alloy. The insulator was melted and quenched between the faces by the learned potential PET-MAD, with every mass set to 25 u, under restraints that keep the channel whole, its back bonds free of anions, the anions apart and the film unpolarised. Then r²SCAN relaxed it for up to about eight steps at one k-point, with the channel's inner planes held, and lined up the two sides by the potentials at their atoms. The insulator's edges are medians over 6 cells of the glass alone, which PET-MAD quenched and r²SCAN relaxed. They are from PBE0 with 1/ε∞ of exact exchange, in one snapshot of PET-MAD's zero-point and 300 K vibrations. The channel's edges are HSE06's at r²SCAN's lattice, with the valence edge raised as spin–orbit coupling raises r²SCAN's. The code is our DFT code, but for the channel's lattice and spin–orbit shift and the glass's ε∞, which are VASP's.", "check_against_measurements": {"summary": "This method failed its check, against internal photoemission from one group on 12 channels and photoemission from seven groups on silicon. Between channels, a change in the insulator's conduction edge over the channel's valence edge was 0.68 eV off (root mean square), where 0.5 was allowed and predicting no change gives 0.70. A change of insulator was 0.69 eV off for electrons, against 0.64, and 0.87 for holes, against 0.92. Without silica, both were about twice as far off as predicting no change. Against internal photoemission, the conduction edges of insulators other than silica lay 0.5 eV too low on silicon, on average, and 0.5 eV too high on germanium. Barriers for holes were 0.7 eV too high on average, and Al₂O₃'s and HfO₂'s on silicon 0.9 to 2.3 eV too high. Nine of the alloy channels weren't compared, SiGe among them. The channel's gap, which the barrier for electrons subtracts, is unchecked, as are the density, the permittivity and the bonds.", "properties": {}}, "caveats": ["The potential feels no long-range field, and it sets where the ions near the interface end up, and so the interface's dipole. Melting eight pairs again in r²SCAN moved their mean barriers by up to 0.7 eV, and the standard errors leave that out.", "A stack has a gap if r²SCAN gives it over 0.3 eV at its one k-point. The others are averaged in, and the mean is unsound if they are the majority.", "By our own rule, a cell is partly crystallised if its cations' strongest Bragg peak is over half a perfect crystal's. Glassy ones have 0.15 to 0.4 of it, and some lie between.", "The hybrid's gaps of these glasses can miss those of real films by about 2 eV either way. Silica's is 9.9 eV against a measured 8.9 (Afanas'ev and Stesmans, 2000)."], "against_photoemission": "This very pair wasn't compared. In the check's Ta₂O₅ on Si, the barrier for holes is 0.53 eV above one group's measured value. This design may miss by another amount.", "this_stack": {"electron_barrier_ev": 1.053, "hole_barrier_ev": 3.656, "r2scan_gap_at_one_k_point_ev": 1.222}, "mean_of_all_stacks": {"electron_barrier_ev": 0.896, "hole_barrier_ev": 3.814, "percent_with_a_gap": 100.0}, "partly_crystallised": false, "strongest_bragg_peak_of_the_cations": 0.201, "mean_atom_of_the_channel_faces": {"bonds_to_insulator_anions": 2.0, "bonds_to_insulator_cations": 0.0, "bonds_along_the_face": 0.0, "share_with_under_four_bonds": 0.0}, "largest_force_left_ev_angstrom": 0.153, "quench_ps": 13.8, "structure_from_learned_potential": {"lattice_angstrom": [[10.99, 0.0, 0.0], [0.0, 10.99, 0.0], [0.0, 0.0, 30.899]], "sites_fractional": [["Si", 0.017, 0.028, 0.452], ["Si", 0.2318, 0.2199, 0.4397], ["Si", 0.0309, 0.5245, 0.4431], ["Si", 0.2374, 0.7239, 0.4466], ["Si", 0.5178, 0.018, 0.4534], ["Si", 0.7234, 0.2241, 0.4493], ["Si", 0.5189, 0.5189, 0.4438], ["Si", 0.7262, 0.7196, 0.441], ["Ge", 0.124, 0.3709, 0.3998], ["Si", 0.3843, 0.1197, 0.3995], ["Ge", 0.1203, 0.8734, 0.4071], ["Si", 0.3764, 0.6246, 0.4001], ["Ge", 0.622, 0.3672, 0.4027], ["Si", 0.8728, 0.1253, 0.4047], ["Ge", 0.6183, 0.8745, 0.4017], ["Si", 0.8814, 0.6251, 0.4006], ["Si", 0.9937, 0.2479, 0.3567], ["Ge", 0.2498, 0.996, 0.3575], ["Si", 1.0, 0.7539, 0.3569], ["Ge", 0.2519, 0.4983, 0.3553], ["Si", 0.4978, 0.2496, 0.3552], ["Ge", 0.7513, 0.9989, 0.3573], ["Si", 0.4974, 0.7503, 0.3555], ["Ge", 0.7519, 0.4966, 0.3569], ["Si", 0.1236, 0.1264, 0.3112], ["Si", 0.3764, 0.3736, 0.3112], ["Si", 0.1236, 0.6264, 0.3112], ["Si", 0.3764, 0.8736, 0.3112], ["Si", 0.6236, 0.1264, 0.3112], ["Si", 0.8764, 0.3736, 0.3112], ["Si", 0.6236, 0.6264, 0.3112], ["Si", 0.8764, 0.8736, 0.3112], ["Si", 0.9986, 0.0014, 0.2677], ["Si", 0.2514, 0.2486, 0.2677], ["Si", 0.9986, 0.5014, 0.2677], ["Si", 0.2514, 0.7486, 0.2677], ["Si", 0.4986, 0.0014, 0.2677], ["Si", 0.7514, 0.2486, 0.2677], ["Si", 0.4986, 0.5014, 0.2677], ["Si", 0.7514, 0.7486, 0.2677], ["Ge", 0.1236, 0.3736, 0.2233], ["Si", 0.3764, 0.1264, 0.2233], ["Ge", 0.1236, 0.8736, 0.2233], ["Si", 0.3764, 0.6264, 0.2233], ["Ge", 0.6236, 0.3736, 0.2233], ["Si", 0.8764, 0.1264, 0.2233], ["Ge", 0.6236, 0.8736, 0.2233], ["Si", 0.8764, 0.6264, 0.2233], ["Si", 0.9986, 0.2486, 0.1778], ["Ge", 0.2514, 0.0014, 0.1778], ["Si", 0.9986, 0.7486, 0.1778], ["Ge", 0.2514, 0.5014, 0.1778], ["Si", 0.4986, 0.2486, 0.1778], ["Ge", 0.7514, 0.0014, 0.1778], ["Si", 0.4986, 0.7486, 0.1778], ["Ge", 0.7514, 0.5014, 0.1778], ["Si", 0.1236, 0.1264, 0.1334], ["Si", 0.3764, 0.3736, 0.1334], ["Si", 0.1236, 0.6264, 0.1334], ["Si", 0.3764, 0.8736, 0.1334], ["Si", 0.6236, 0.1264, 0.1334], ["Si", 0.8764, 0.3736, 0.1334], ["Si", 0.6236, 0.6264, 0.1334], ["Si", 0.8764, 0.8736, 0.1334], ["Si", 0.0006, 0.0008, 0.0891], ["Si", 0.2528, 0.2484, 0.0893], ["Si", 0.9976, 0.504, 0.0919], ["Si", 0.2449, 0.7554, 0.0894], ["Si", 0.502, 0.9998, 0.0896], ["Si", 0.7481, 0.2541, 0.0919], ["Si", 0.5006, 0.5012, 0.0896], ["Si", 0.7541, 0.7472, 0.0885], ["Ge", 0.1137, 0.3704, 0.0494], ["Si", 0.3887, 0.1343, 0.0451], ["Ge", 0.1144, 0.8727, 0.0402], ["Si", 0.3813, 0.6364, 0.049], ["Ge", 0.6259, 0.3747, 0.045], ["Si", 0.8792, 0.1373, 0.0504], ["Ge", 0.6222, 0.8662, 0.0445], ["Si", 0.8931, 0.6353, 0.0447], ["Si", 0.9761, 0.2693, 0.001], ["Ge", 0.275, 0.9893, 0.0042], ["Si", 0.024, 0.7258, 0.9888], ["Ge", 0.2345, 0.5188, 0.0127], ["Si", 0.5375, 0.2267, 0.9981], ["Ge", 0.7463, 0.0172, 0.0086], ["Si", 0.4737, 0.7691, 0.9988], ["Ge", 0.78, 0.4896, 0.0052], ["O", 0.4821, 0.2981, 0.6321], ["Ta", 0.8036, 0.4646, 0.8306], ["O", 0.0283, 0.5366, 0.9167], ["Ta", 0.8628, 0.6329, 0.5974], ["O", 0.2797, 0.4333, 0.9673], ["O", 0.0599, 0.7701, 0.6607], ["O", 0.7249, 0.1116, 0.7845], ["O", 0.1932, 0.004, 0.694], ["O", 0.4937, 0.7729, 0.5608], ["O", 0.8595, 0.7083, 0.7302], ["Ta", 0.6718, 0.8212, 0.5342], ["O", 0.5705, 0.4934, 0.9024], ["O", 0.1072, 0.8871, 0.7809], ["O", 0.3783, 0.8745, 0.9862], ["O", 0.6686, 0.885, 0.8144], ["O", 0.0479, 0.9741, 0.5899], ["O", 0.8281, 0.4748, 0.5669], ["O", 0.7843, 0.2924, 0.4915], ["O", 0.1264, 0.1281, 0.4587], ["O", 0.2874, 0.2897, 0.4818], ["O", 0.2814, 0.5192, 0.8725], ["Ta", 0.9875, 0.6469, 0.6942], ["O", 0.8436, 0.0613, 0.6208], ["O", 0.2801, 0.2897, 0.8003], ["Ta", 0.5177, 0.8021, 0.8119], ["O", 0.4653, 0.9667, 0.83], ["O", 0.9973, 0.4701, 0.7136], ["Ta", 0.3496, 0.0876, 0.6994], ["Ta", 0.6417, 0.6502, 0.9153], ["Ta", 0.9721, 0.653, 0.8758], ["O", 0.9736, 0.7626, 0.941], ["O", 0.74, 0.9096, 0.6933], ["Ta", 0.9184, 0.0356, 0.561], ["O", 0.1213, 0.708, 0.8472], ["Hf", 0.1385, 0.8152, 0.604], ["O", 0.7935, 0.5921, 0.8768], ["Ta", 0.3867, 0.8983, 0.5262], ["O", 0.1855, 0.6497, 0.5807], ["O", 0.4208, 0.3255, 0.862], ["O", 0.9654, 0.5331, 0.8299], ["O", 0.5424, 0.7118, 0.8601], ["O", 0.9096, 0.8082, 0.862], ["O", 0.2447, 0.0554, 0.9531], ["Ta", 0.6392, 0.0504, 0.834], ["O", 0.6251, 0.6175, 0.4571], ["O", 0.7211, 0.8069, 0.9157], ["O", 0.8831, 0.2296, 0.6981], ["O", 0.7067, 0.5428, 0.792], ["Hf", 0.1785, 0.4433, 0.9157], ["O", 0.5832, 0.1481, 0.8821], ["O", 0.7775, 0.0282, 0.8714], ["O", 0.6633, 0.5697, 0.6999], ["O", 0.0713, 0.1933, 0.7563], ["O", 0.5735, 0.766, 0.6581], ["Ta", 0.1354, 0.1227, 0.9136], ["Ta", 0.0972, 0.0197, 0.7439], ["O", 0.6698, 0.1455, 0.6848], ["Ta", 0.9029, 0.3653, 0.5302], ["O", 0.7634, 0.9477, 0.554], ["O", 0.7327, 0.5782, 0.961], ["O", 0.3554, 0.256, 0.7033], ["Ta", 0.1529, 0.4915, 0.5959], ["Ta", 0.8149, 0.0621, 0.6787], ["O", 0.2565, 0.905, 0.5621], ["O", 0.0602, 0.3978, 0.5587], ["O", 0.3445, 0.7715, 0.7928], ["Ta", 0.455, 0.7181, 0.6202], ["O", 0.3142, 0.7908, 0.6358], ["Ta", 0.3884, 0.4055, 0.6643], ["O", 0.3046, 0.4503, 0.5639], ["Ta", 0.3436, 0.1349, 0.8167], ["Ta", 0.3858, 0.3501, 0.526], ["O", 0.7734, 0.7691, 0.4891], ["Ta", 0.9626, 0.3187, 0.7386], ["O", 0.8384, 0.9757, 0.965], ["O", 0.1359, 0.6196, 0.4612], ["O", 0.0465, 0.2011, 0.9627], ["O", 0.7196, 0.3463, 0.863], ["O", 0.6237, 0.1204, 0.4655], ["O", 0.391, 0.0273, 0.4846], ["O", 0.487, 0.0366, 0.7276], ["O", 0.7115, 0.6925, 0.5738], ["O", 0.275, 0.0648, 0.7674], ["O", 0.5187, 0.702, 0.9557], ["O", 0.4374, 0.5522, 0.6303], ["Ta", 0.8566, 0.9162, 0.9069], ["O", 0.5602, 0.892, 0.4932], ["O", 0.8242, 0.6821, 0.6537], ["O", 0.4273, 0.4919, 0.7147], ["O", 0.614, 0.3539, 0.7453], ["O", 0.0049, 0.5466, 0.6298], ["O", 0.6351, 0.1212, 0.9874], ["O", 0.5081, 0.2907, 0.9522], ["O", 0.4642, 0.4663, 0.4894], ["O", 0.5097, 0.1722, 0.8021], ["O", 0.9631, 0.0028, 0.5009], ["Ta", 0.4492, 0.1586, 0.5899], ["O", 0.3095, 0.2071, 0.5646], ["O", 0.8797, 0.3716, 0.9841], ["O", 0.9635, 0.4613, 0.4844], ["O", 0.2509, 0.0905, 0.8646], ["O", 0.4685, 0.5235, 0.8], ["O", 0.9236, 0.205, 0.5553], ["O", 0.1395, 0.6326, 0.9863], ["O", 0.1042, 0.6818, 0.7367], ["O", 0.9667, 0.7451, 0.5758], ["O", 0.2198, 0.5459, 0.7895], ["Hf", 0.6045, 0.1757, 0.7441], ["O", 0.4916, 0.0099, 0.565], ["Ta", 0.3292, 0.4486, 0.8203], ["Ta", 0.7014, 0.7435, 0.705], ["Ta", 0.1824, 0.7208, 0.7909], ["O", 0.8666, 0.3463, 0.7862], ["O", 0.0152, 0.0137, 0.9012], ["O", 0.5859, 0.7293, 0.7544], ["O", 0.9485, 0.0044, 0.7166], ["Ta", 0.5762, 0.5164, 0.7485], ["O", 0.1395, 0.2859, 0.8913], ["Ta", 0.5608, 0.32, 0.8939], ["O", 0.393, 0.0723, 0.6422], ["O", 0.2239, 0.4202, 0.6475], ["O", 0.3124, 0.7796, 0.4876], ["O", 0.5263, 0.2725, 0.5478]]}, "structure_after_r2scan": {"lattice_angstrom": [[10.99, 0.0, 0.0], [0.0, 10.99, 0.0], [0.0, 0.0, 30.899]], "sites_fractional": [["Si", 0.0159, 0.0268, 0.4501], ["Si", 0.2256, 0.2233, 0.4382], ["Si", 0.025, 0.5247, 0.4422], ["Si", 0.2347, 0.7199, 0.4449], ["Si", 0.5064, 0.0363, 0.4426], ["Si", 0.7246, 0.2243, 0.4468], ["Si", 0.5187, 0.5159, 0.4424], ["Si", 0.7261, 0.7178, 0.4429], ["Ge", 0.1193, 0.3736, 0.3993], ["Si", 0.3738, 0.1305, 0.3952], ["Ge", 0.1198, 0.8723, 0.4069], ["Si", 0.3758, 0.6229, 0.3998], ["Ge", 0.6232, 0.368, 0.4014], ["Si", 0.8727, 0.1237, 0.4036], ["Ge", 0.6161, 0.8749, 0.405], ["Si", 0.8787, 0.6283, 0.4002], ["Si", 0.9929, 0.2469, 0.3559], ["Ge", 0.2466, 0.9943, 0.3561], ["Si", 1.0, 0.7534, 0.3562], ["Ge", 0.2516, 0.498, 0.3548], ["Si", 0.4994, 0.2526, 0.3534], ["Ge", 0.7489, 0.9968, 0.3573], ["Si", 0.4979, 0.7506, 0.356], ["Ge", 0.7524, 0.4983, 0.3561], ["Si", 0.1236, 0.1264, 0.3112], ["Si", 0.3764, 0.3736, 0.3112], ["Si", 0.1236, 0.6264, 0.3112], ["Si", 0.3764, 0.8736, 0.3112], ["Si", 0.6236, 0.1264, 0.3112], ["Si", 0.8764, 0.3736, 0.3112], ["Si", 0.6236, 0.6264, 0.3112], ["Si", 0.8764, 0.8736, 0.3112], ["Si", 0.9986, 0.0014, 0.2677], ["Si", 0.2514, 0.2486, 0.2677], ["Si", 0.9986, 0.5014, 0.2677], ["Si", 0.2514, 0.7486, 0.2677], ["Si", 0.4986, 0.0014, 0.2677], ["Si", 0.7514, 0.2486, 0.2677], ["Si", 0.4986, 0.5014, 0.2677], ["Si", 0.7514, 0.7486, 0.2677], ["Ge", 0.1236, 0.3736, 0.2233], ["Si", 0.3764, 0.1264, 0.2233], ["Ge", 0.1236, 0.8736, 0.2233], ["Si", 0.3764, 0.6264, 0.2233], ["Ge", 0.6236, 0.3736, 0.2233], ["Si", 0.8764, 0.1264, 0.2233], ["Ge", 0.6236, 0.8736, 0.2233], ["Si", 0.8764, 0.6264, 0.2233], ["Si", 0.9986, 0.2486, 0.1778], ["Ge", 0.2514, 0.0014, 0.1778], ["Si", 0.9986, 0.7486, 0.1778], ["Ge", 0.2514, 0.5014, 0.1778], ["Si", 0.4986, 0.2486, 0.1778], ["Ge", 0.7514, 0.0014, 0.1778], ["Si", 0.4986, 0.7486, 0.1778], ["Ge", 0.7514, 0.5014, 0.1778], ["Si", 0.1236, 0.1264, 0.1334], ["Si", 0.3764, 0.3736, 0.1334], ["Si", 0.1236, 0.6264, 0.1334], ["Si", 0.3764, 0.8736, 0.1334], ["Si", 0.6236, 0.1264, 0.1334], ["Si", 0.8764, 0.3736, 0.1334], ["Si", 0.6236, 0.6264, 0.1334], ["Si", 0.8764, 0.8736, 0.1334], ["Si", 0.0018, 0.9985, 0.0892], ["Si", 0.2536, 0.2472, 0.089], ["Si", 0.9982, 0.5024, 0.0914], ["Si", 0.2451, 0.7546, 0.0894], ["Si", 0.5018, 0.9991, 0.0889], ["Si", 0.7475, 0.2533, 0.092], ["Si", 0.5011, 0.5001, 0.0897], ["Si", 0.7544, 0.7459, 0.0879], ["Ge", 0.1146, 0.3679, 0.0484], ["Si", 0.3864, 0.1316, 0.0431], ["Ge", 0.1151, 0.8712, 0.0389], ["Si", 0.3805, 0.6342, 0.049], ["Ge", 0.6228, 0.3715, 0.044], ["Si", 0.8777, 0.1332, 0.0511], ["Ge", 0.6216, 0.8642, 0.0432], ["Si", 0.8908, 0.6306, 0.0429], ["Si", 0.9751, 0.2623, 0.0021], ["Ge", 0.2763, 0.9844, 0.0022], ["Si", 0.0254, 0.7211, 0.989], ["Ge", 0.2356, 0.5173, 0.0126], ["Si", 0.5355, 0.2233, 0.9968], ["Ge", 0.7434, 0.0181, 0.0088], ["Si", 0.4721, 0.765, 0.9987], ["Ge", 0.7812, 0.4787, 0.0053], ["O", 0.4861, 0.2881, 0.6301], ["Ta", 0.7993, 0.457, 0.8309], ["O", 0.0222, 0.5335, 0.9166], ["Ta", 0.8704, 0.6129, 0.5989], ["O", 0.2833, 0.4316, 0.9669], ["O", 0.0582, 0.7585, 0.6591], ["O", 0.7076, 0.1056, 0.7818], ["O", 0.1879, 0.996, 0.6944], ["O", 0.4935, 0.7591, 0.567], ["O", 0.8576, 0.7041, 0.7317], ["Ta", 0.679, 0.7996, 0.5377], ["O", 0.5556, 0.4861, 0.8976], ["O", 0.1076, 0.8963, 0.7835], ["O", 0.3787, 0.8696, 0.9834], ["O", 0.6701, 0.8729, 0.8043], ["O", 0.0489, 0.9563, 0.5856], ["O", 0.8312, 0.4575, 0.5679], ["O", 0.7843, 0.2864, 0.4903], ["O", 0.1252, 0.1271, 0.4575], ["O", 0.291, 0.2845, 0.48], ["O", 0.2792, 0.5201, 0.8735], ["Ta", 0.9871, 0.644, 0.6965], ["O", 0.8513, 0.0565, 0.6211], ["O", 0.2573, 0.3149, 0.7955], ["Ta", 0.5234, 0.7866, 0.8116], ["O", 0.4796, 0.9373, 0.8376], ["O", 0.9946, 0.4697, 0.7144], ["Ta", 0.3494, 0.0718, 0.6991], ["Ta", 0.6379, 0.6374, 0.9159], ["Ta", 0.9677, 0.646, 0.8746], ["O", 0.9736, 0.7624, 0.9414], ["O", 0.744, 0.898, 0.6902], ["Ta", 0.9188, 0.0254, 0.5594], ["O", 0.1179, 0.7074, 0.8472], ["Hf", 0.1436, 0.802, 0.6035], ["O", 0.7906, 0.5839, 0.8766], ["Ta", 0.3986, 0.881, 0.5244], ["O", 0.1965, 0.6334, 0.5855], ["O", 0.4111, 0.3126, 0.8541], ["O", 0.962, 0.5267, 0.8291], ["O", 0.5567, 0.7009, 0.8602], ["O", 0.9042, 0.8005, 0.8616], ["O", 0.2406, 0.0451, 0.9497], ["Ta", 0.6325, 0.0326, 0.8315], ["O", 0.6291, 0.6094, 0.455], ["O", 0.7245, 0.7896, 0.9196], ["O", 0.871, 0.2285, 0.6974], ["O", 0.7035, 0.5356, 0.7922], ["Hf", 0.1756, 0.4454, 0.9175], ["O", 0.5793, 0.1476, 0.8761], ["O", 0.7617, 0.0043, 0.8715], ["O", 0.6675, 0.5556, 0.6995], ["O", 0.064, 0.1974, 0.7542], ["O", 0.5728, 0.7541, 0.6584], ["Ta", 0.1278, 0.1187, 0.9136], ["Ta", 0.0956, 0.0236, 0.7443], ["O", 0.6617, 0.1309, 0.6843], ["Ta", 0.906, 0.3558, 0.5289], ["O", 0.7665, 0.9367, 0.5542], ["O", 0.7245, 0.5507, 0.9585], ["O", 0.3939, 0.2371, 0.7066], ["Ta", 0.1579, 0.4736, 0.5972], ["Ta", 0.8121, 0.0559, 0.6784], ["O", 0.2695, 0.883, 0.5627], ["O", 0.0652, 0.3906, 0.5571], ["O", 0.3458, 0.7731, 0.7925], ["Ta", 0.4467, 0.7078, 0.6237], ["O", 0.3095, 0.7853, 0.6413], ["Ta", 0.394, 0.3906, 0.6641], ["O", 0.3091, 0.4379, 0.5637], ["Ta", 0.3241, 0.1678, 0.8159], ["Ta", 0.3903, 0.3429, 0.5244], ["O", 0.7809, 0.7527, 0.4916], ["Ta", 0.9519, 0.3172, 0.7379], ["O", 0.8334, 0.9747, 0.9645], ["O", 0.1317, 0.6178, 0.4599], ["O", 0.0428, 0.1891, 0.9638], ["O", 0.7133, 0.3415, 0.8638], ["O", 0.6178, 0.125, 0.4607], ["O", 0.4073, 0.0086, 0.4814], ["O", 0.4809, 0.0058, 0.7248], ["O", 0.7167, 0.6703, 0.5761], ["O", 0.2678, 0.0837, 0.765], ["O", 0.5167, 0.6922, 0.9561], ["O", 0.4329, 0.5388, 0.6322], ["Ta", 0.8536, 0.9046, 0.9086], ["O", 0.5595, 0.8349, 0.4973], ["O", 0.8292, 0.6684, 0.6549], ["O", 0.4256, 0.4797, 0.7154], ["O", 0.6098, 0.3444, 0.7476], ["O", 0.0109, 0.5272, 0.6301], ["O", 0.6351, 0.1203, 0.985], ["O", 0.5037, 0.2825, 0.9495], ["O", 0.4676, 0.4614, 0.4883], ["O", 0.4867, 0.1421, 0.7985], ["O", 0.9619, 0.9963, 0.4987], ["Ta", 0.4499, 0.1478, 0.5879], ["O", 0.3121, 0.1952, 0.5616], ["O", 0.8799, 0.3624, 0.9829], ["O", 0.9614, 0.4587, 0.4839], ["O", 0.2378, 0.0959, 0.8604], ["O", 0.4663, 0.5353, 0.7993], ["O", 0.9288, 0.1949, 0.553], ["O", 0.14, 0.627, 0.9832], ["O", 0.1009, 0.6911, 0.7383], ["O", 0.9734, 0.7212, 0.5748], ["O", 0.2179, 0.5571, 0.7889], ["Hf", 0.5845, 0.1676, 0.7413], ["O", 0.4961, 0.0017, 0.5621], ["Ta", 0.3255, 0.4621, 0.8198], ["Ta", 0.702, 0.7336, 0.704], ["Ta", 0.1818, 0.7313, 0.792], ["O", 0.8599, 0.3387, 0.7868], ["O", 0.0059, 0.0125, 0.8993], ["O", 0.5833, 0.7144, 0.7506], ["O", 0.9455, 0.0064, 0.7172], ["Ta", 0.5749, 0.5096, 0.7476], ["O", 0.1384, 0.2867, 0.8945], ["Ta", 0.5519, 0.313, 0.8912], ["O", 0.3852, 0.0683, 0.6404], ["O", 0.2292, 0.3909, 0.6476], ["O", 0.3087, 0.7728, 0.4864], ["O", 0.5283, 0.263, 0.5464]]}, "definitions": "The barrier for holes is the channel's valence edge less the insulator's, and that for electrons is the insulator's conduction edge less the channel's. By our own rule, the glass's valence edge passes over one filled level for every 20 anions, which in oxides usually puts it 0.2 to 0.7 eV under the highest, and with nitrogen can put it further. Its conduction edge passes over up to as many empty levels that are spread over fewer than ten atoms.", "run_times": ["r²SCAN and HSE06 on the channel's crystal in our DFT code (8 atoms): 120 s on 16 vCPUs (Intel Xeon).", "melt, quench and vibrations of the glass with PET-MAD, 6 runs (100 atoms): 1,590 to 1,985 s each on 4 vCPUs (AMD EPYC).", "r²SCAN relaxation of the glass in our DFT code, 6 runs (100 atoms): 165 to 435 s each on 16 vCPUs (AMD EPYC, Intel Xeon).", "levels of the glass in our DFT code, once with HSE06 and twice with dielectric-dependent PBE0, 6 runs (100 atoms): 236 to 501 s each on 16 vCPUs (AMD EPYC).", "melt and quench of the insulator on the channel with PET-MAD, 10 runs (211 atoms): 512 to 1,858 s each on 16 vCPUs (AMD EPYC, Intel Xeon).", "r²SCAN relaxation of the stack in our DFT code, 10 runs (211 atoms): 133 to 450 s each on 16 vCPUs (AMD EPYC, Intel Xeon)."]}